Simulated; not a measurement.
{"formula": "CuV4O11", "space_group": "Cm", "property": "spontaneous polarisation and its reversal", "method": {"name": "r²SCAN, by the Berry phase along a path from a relaxed non-polar structure, at 0 K", "program": "The DFT code, with our own scripts for that structure, the path, the branch and the barrier", "known_error": "In our tests on 22 ferroelectric phases, the polarisation at 0 K was typically 28% from the one measured at finite temperature and usually too high, by half or more in all five with barriers under 5 meV per atom. At worst it was 6.6 times the measured one in SrBi₂Ta₂O₉ and 3.5 times in Sn₂P₂S₆, or 1.9 and 2.3 times other published values, which we took up only after seeing those misses. No measurement tests the barrier or the field."}, "notes": ["The polarisation is the change from the reference, a non-polar structure halfway to the reversed crystal, on the one branch that the Berry phase follows over 5 points of a path from there to the crystal, which are interpolated and not relaxed. It is the charge that this route carries, and one that moves other atoms, or turns whole molecules, can give another size or the opposite sign.", "The components add as vectors along the cell's oblique axes, and so aren't projections.", "The reference was relaxed with its symmetry held, and is given with its own axes, origin and order of sites.", "The shifts of the crystal's sites run from the reference to the crystal, and are measured from the mean of the O atoms.", "The reference is the top of the path. Another route could be easier.", "The ideal field comes from the path's steepest slope of the energy against the polarisation, with the whole crystal turning over at once. Real crystals switch at far lower fields, by moving the walls between domains, if they don't break down first.", "The remaining notes are on the crystal's structure and ground state.", "r²SCAN can choose the wrong magnetic order, or give one to a crystal that really has none."], "caution": "Some of these results are doubtful; see the notes after them.", "values": {"spontaneous_polarisation_μC_per_cm2": 36.7, "switching_barrier_upper_bound_meV_per_atom": 3.3, "polar_well_depth_upper_bound_meV_per_atom": 3.3, "ideal_switching_field_upper_bound_MV_per_cm": 2.0, "its_components_along_the_axes_μC_per_cm2": {"a": -37.9, "c": -14.2}, "quanta_between_branches_μC_per_cm2": {"a": 132, "c": 62.7}, "shifts_along_the_polarisation_Å": {"Cu": 0.12, "V1": 0.17, "V2": 0.0, "V3": 0.06, "V4": 0.23, "O1": 0.03, "O2": 0.02, "O3": -0.01, "O4": -0.03, "O5": -0.01, "O6": -0.01, "O7": -0.01, "O8": 0.01, "O9": 0.02, "O10": -0.03, "O11": 0.03}, "reference_band_gap_eV": 0.89, "reference_energy_above_the_crystal_meV_per_atom": 3.3, "reference_structure": {"space_group": "C2/m", "cell": {"a": 15, "b": 3.51, "c": 7.247, "beta": 106.92}, "sites": [["Cu", "2a", 0, 0, 0], ["V", "4i", 0.1148, 0, 0.6643], ["V", "4i", 0.33, 0, 0.6677], ["O", "2c", 0, 0, 0.5], ["O", "4i", 0.09, 0, 0.869], ["O", "4i", 0.1813, 0, 0.4173], ["O", "4i", 0.2526, 0, 0.7926], ["O", "4i", 0.3682, 0, 0.3974], ["O", "4i", 0.4339, 0, 0.8312]]}}, "structure": {"cell": {"a": 15.098, "b": 3.519, "c": 7.192, "beta": 105.97}, "sites": [["Cu", "2a", 0, 0, 0], ["V", "2a", 0.1112, 0, 0.667], ["V", "2a", 0.3372, 0, 0.6906], ["V", "2a", 0.6725, 0, 0.3565], ["V", "2a", 0.8771, 0, 0.3373], ["O", "2a", 0.0049, 0, 0.5219], ["O", "2a", 0.0957, 0, 0.8857], ["O", "2a", 0.1893, 0, 0.4347], ["O", "2a", 0.2622, 0, 0.8146], ["O", "2a", 0.3767, 0, 0.4111], ["O", "2a", 0.4421, 0, 0.8529], ["O", "2a", 0.5734, 0, 0.1948], ["O", "2a", 0.6391, 0, 0.6125], ["O", "2a", 0.7538, 0, 0.2234], ["O", "2a", 0.828, 0, 0.601], ["O", "2a", 0.9155, 0, 0.147]], "relaxed_in": "r²SCAN", "starting_structure": "a calculated one from the Materials Project"}, "ground_state": {"method": "r²SCAN", "program": "dft", "energy_above_hull_meV_per_atom": 33, "magnetic_order": "ferromagnetic", "kind_of_order_is_decided_in_this_method": false}, "notes_on_the_results": {"notes": ["The path has a gap at every point that was calculated.", "The search went on to far references, which take a large shear, or a shift of over 1.2 Å for some atom or 0.56 Å as a root mean square, but any that DFT was given couldn't be relaxed, or changed too far as it relaxed.", "Of three far references that were found, DFT was given only the nearest two.", "The remaining notes are on the crystal's structure and ground state.", "The magnetic order is undecided, since the lowest states are too close to rank with confidence.", "Without a U, the gap in r²SCAN of a compound with moments on an open d shell can be several times too narrow."]}, "run_times": {"this_property": ["r²SCAN relaxation, 6 runs (16 atoms, spin-polarised): from 10 s (96 k-points, 2 steps) to 78 s (60 k-points, 38 steps) on 16 vCPUs (AMD EPYC), summing to 2.8 min.", "r²SCAN single point, 3 runs (16 atoms, spin-polarised): from 13 s (225 k-points) to 25 s (240 k-points) on 16 vCPUs (AMD EPYC), summing to 63 s.", "r²SCAN single point with band energies, 2 runs (16 atoms, 225 k-points, spin-polarised): 16 s (bands at 50 k-points) and 25 s (bands at 207 k-points) on 16 vCPUs (AMD EPYC).", "r²SCAN single point with Berry-phase polarisation, 5 runs (16 atoms, 196 k-points, spin-polarised): 47 to 72 s each on 16 vCPUs (AMD EPYC), summing to 5.3 min.", "The learned potential PET-OMat, screening of polarisation-switching paths (16 atoms, 3 paths): 28 s on 4 vCPUs (AMD EPYC).", "Together these used 2.6 vCPU-hours."]}}